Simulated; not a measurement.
{"formula": "In4As3P", "space_group": "Pmm2", "property": "lattice thermal conductivity", "of": {"temperature_K": 300}, "method": {"name": "the phonons' Boltzmann equation with three-phonon, four-phonon and isotope scattering, and wave-like tunnelling between branches, on forces from r²SCAN+rVV10", "program": "The DFT code, phono3py 4.13 and FourPhonon 1.3, with our own scripts for the force constants", "known_error": "In our test of r²SCAN near 300 K on 44 crystals that are bonded in three dimensions, it lay typically 13% above single crystals' measured values and 50% above polycrystals', and one in ten was off by a factor of 2."}, "notes": ["As and P are ordered here on sites with like surroundings, over which a real sample may mix them at random. The conductivity is the ordered model's. Scattering by disorder is left out, so the disordered alloy's may be several times lower, above all where it mixes unlike masses.", "The conductivity is a mean over directions, for the perfect lattice as it is at 0 K, whether or not that survives to this temperature.", "The force constants were fitted to the forces in 178 randomly displaced supercells, with Born charges found by perturbation theory with r²SCAN.", "The strongest bonds set the cubic forces' share, which says little of a loosely held atom.", "The carriers' medians are weighted by the heat that each mode carries, and that of the free path needn't be the product of the other two. These medians follow whichever modes still carry the heat, so more scattering can raise them.", "Branches are counted from the lowest at each wavevector.", "The phonons' mesh has 1,155 wavevectors, and a listed mode's share of the heat is that of all its equivalent wavevectors together. The modes nearest Γ also stand for the longer waves that the mesh misses, so their shares, and those of the lowest frequencies, depend on the mesh. The four-phonon rates are sampled at random, so the lifetime and share of a mode that is scattered mostly that way can be far off.", "The grains' walls are taken to scatter every phonon.", "Wavevectors q are in the reciprocal axes of the conventional cell."], "caution": "The crystal's structure or ground state is in some doubt; see the notes after the results.", "values": {"conductivity_W_per_m_K": 28, "conductivity_by_axis_W_per_m_K": {"a": 28, "b": 28, "c": 26}, "isotopically_pure_conductivity_W_per_m_K": 28, "conductivity_in_100_nm_grains_W_per_m_K": 6.5, "lattice_thermal_diffusivity_mm2_per_s": 19, "isochoric_heat_capacity_MJ_per_m3_K": 1.42, "heat_carriers": {"median_free_path_nm": 700, "median_speed_km_per_s": 2.3, "median_lifetime_ps": 310, "percent_of_heat_capacity_that_carries_half_the_heat": 0.6}, "frequency_below_which_heat_is_carried_cm-1": {"50%": 34, "90%": 64}, "percent_of_heat_by_frequency_cm-1": {"0 to 20": 11, "20 to 30": 24, "30 to 40": 34, "40 to 50": 14, "50 to 60": 6, "60 to 70": 2, "70 to 80": 1, "80 to 90": 1, "90 to 100": 1, "over 100": 4}, "percent_of_heat_by_branch": {"1": 24, "2": 28, "3": 32, "4": 4, "5": 2, "6": 1, "7 to 24": 10}, "modes_that_carry_the_most_heat": [{"branch": 3, "at": "q = (0, 1/7, 1/11)", "equivalent_wavevectors": 4, "frequency_cm-1": 35, "speed_km_per_s": 4.5, "lifetime_ps": 630, "percent_of_heat": 5.0}, {"branch": 3, "at": "q = (1/15, 1/7, 0)", "equivalent_wavevectors": 4, "frequency_cm-1": 31, "speed_km_per_s": 4.0, "lifetime_ps": 780, "percent_of_heat": 4.8}, {"branch": 3, "at": "q = (0, 1/7, 0)", "equivalent_wavevectors": 2, "frequency_cm-1": 24, "speed_km_per_s": 4.3, "lifetime_ps": 870, "percent_of_heat": 3.8}, {"branch": 3, "at": "q = (1/15, 0, 0)", "equivalent_wavevectors": 2, "frequency_cm-1": 23, "speed_km_per_s": 4.4, "lifetime_ps": 920, "percent_of_heat": 3.8}, {"branch": 3, "at": "q = (1/15, 0, 1/11)", "equivalent_wavevectors": 4, "frequency_cm-1": 34, "speed_km_per_s": 4.6, "lifetime_ps": 480, "percent_of_heat": 3.6}, {"branch": 3, "at": "q = (1/15, 1/7, 1/11)", "equivalent_wavevectors": 8, "frequency_cm-1": 40, "speed_km_per_s": 4.1, "lifetime_ps": 310, "percent_of_heat": 3.5}, {"branch": 3, "at": "q = (0, 0, 1/11)", "equivalent_wavevectors": 2, "frequency_cm-1": 20, "speed_km_per_s": 4.0, "lifetime_ps": 710, "percent_of_heat": 2.3}, {"branch": 1, "at": "q = (1/15, 1/7, 0)", "equivalent_wavevectors": 4, "frequency_cm-1": 19, "speed_km_per_s": 2.3, "lifetime_ps": 700, "percent_of_heat": 1.5}], "heat_capacity_weighted_anharmonic_linewidth_percent_of_frequency": 0.89, "cubic_forces_at_classical_thermal_displacements_percent_of_harmonic": 18, "four_phonon_percent_of_heat_carrying_phonons_scattering": 29, "tunnelling_percent_of_conductivity": 0}, "structure": {"cell": {"a": 4.264, "b": 8.531, "c": 6.032}, "sites": [["In", "1a", 0, 0, 0], ["In", "1b", 0, 0.5, 0.0151], ["In", "2h", 0.5, 0.2559, 0.4998], ["As", "1c", 0.5, 0, 0.2544], ["As", "2g", 0, 0.2536, 0.7538], ["P", "1d", 0.5, 0.5, 0.2532]], "relaxed_in": "r²SCAN+rVV10", "starting_structure": "a calculated one from the Materials Project"}, "ground_state": {"method": "r²SCAN+rVV10", "program": "dft", "energy_above_hull_meV_per_atom": 2, "magnetic_order": "none"}, "notes_on_the_results": {"notes": ["The conductivity would be 50% higher without four-phonon scattering, and unchanged in the relaxation-time approximation.", "Our own correction for the longest sound waves, which phono3py's mesh samples poorly, gives 14% of the conductivity.", "A separate calculation of its harmonic spectrum, by frozen waves, found no imaginary mode at its own wavevectors.", "The remaining notes are on the crystal's structure and ground state.", "In r²SCAN+rVV10, a gap as narrow as this crystal's is often half the real one, or less."]}, "run_times": {"this_property": ["Drawing of randomly displaced supercells: 2 s on 4 vCPUs (AMD EPYC).", "r²SCAN+rVV10 single point, 182 runs: from 10 s (32 atoms, 18 k-points) to 1.7 min (40 atoms, 48 k-points) on 16 vCPUs, summing to 80 min.", "r²SCAN DFPT permittivity and Born charges with their ground state (8 atoms, 180 k-points, further k-points of its own for the field's response): 1.7 min on 16 vCPUs (Intel Xeon).", "phono3py and FourPhonon, phonon Boltzmann transport with three-phonon scattering and randomly sampled four-phonon processes, after a fit of force constants to given forces (8 atoms, 1,155 three-phonon q-points): 2.9 min on 16 vCPUs (Intel Xeon).", "Together these used 23 vCPU-hours."]}}